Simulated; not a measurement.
{"series": "Ions by the loss of OSiMe3 from As(OSiMe3)X2, in the gas", "what_changes": "the ligand X", "about": "These values are gathered from the members' own records, and the series may have further members that aren't given here. A pair of members is compared in the methods that have both. The methods disagree on it if two put it in opposite orders, each by more than any stated margin, and it's otherwise too close to tell if one is within that margin. Signs are counted likewise. A percentage is null where the mean size is within the margin. Agreement between methods doesn't show that they're right.", "quantities": [{"quantity": "the threshold at 0 K of dissociative attachment, with the electron on what is lost, in eV", "methods_and_checks": ["A threshold is the least energy that an electron has to bring for the parts at rest, with no barrier or resonance calculated, and a negative one means that the step gives out energy. Single points in PySCF, in a triple-zeta basis with diffuse functions (quadruple zeta for CCSD(T)), on ωB97X-D3(BJ) structures, with a shared spin–orbit shift and, unless the value is vertical, zero-point energy. A member may never have been made. Each ion has the lowest form that any start reached. Other isomers weren't searched for, and may lie lower. Thresholds of attachment aren't checked against measurements."], "members": [{"member": "e⁻ + AsH2(OSiMe3) → AsH2 + OSiMe3⁻ (X = H)", "ωB97M-V": 0.51, "PBE0-D3(BJ)": 0.56, "r²SCAN-D4": 0.43, "B2GP-PLYP-D3(BJ)": 0.54, "CCSD(T)": 0.45}, {"member": "e⁻ + AsMe2(OSiMe3) → AsMe2 + OSiMe3⁻ (X = Me)", "ωB97M-V": 0.84, "PBE0-D3(BJ)": 0.87, "r²SCAN-D4": 0.76, "B2GP-PLYP-D3(BJ)": 0.87, "CCSD(T)": 0.82}], "agreement": {"margin": 0.05, "all methods": {"on_each_member's_sign": {"agree": 2, "disagree": 0}, "on_each_pair's_order": {"agree": 1, "disagree": 0}}, "PBE0-D3(BJ) against ωB97M-V": {"on_each_member's_sign": {"agree": 2, "disagree": 0}, "on_each_pair's_order": {"agree": 1, "disagree": 0}, "mean_difference": 0.04, "mean_absolute_difference_as_percent_of_the_mean_size": 5.9, "mean_absolute_difference_in_changes_between_members_as_percent_of_their_mean_size": 6.1}, "r²SCAN-D4 against ωB97M-V": {"on_each_member's_sign": {"agree": 2, "disagree": 0}, "on_each_pair's_order": {"agree": 1, "disagree": 0}, "mean_difference": -0.08, "mean_absolute_difference_as_percent_of_the_mean_size": 11.9, "mean_absolute_difference_in_changes_between_members_as_percent_of_their_mean_size": 0.0}, "B2GP-PLYP-D3(BJ) against ωB97M-V": {"on_each_member's_sign": {"agree": 2, "disagree": 0}, "on_each_pair's_order": {"agree": 1, "disagree": 0}, "mean_difference": 0.03, "mean_absolute_difference_as_percent_of_the_mean_size": 4.4, "mean_absolute_difference_in_changes_between_members_as_percent_of_their_mean_size": 0.0}, "CCSD(T) against ωB97M-V": {"on_each_member's_sign": {"agree": 2, "disagree": 0}, "on_each_pair's_order": {"agree": 1, "disagree": 0}, "mean_difference": -0.04, "mean_absolute_difference_as_percent_of_the_mean_size": 5.9, "mean_absolute_difference_in_changes_between_members_as_percent_of_their_mean_size": 12.1}}}, {"quantity": "the threshold at 0 K of dissociative ionisation, in eV", "methods_and_checks": ["A threshold is the least energy that an electron has to bring for the parts at rest, with no barrier or resonance calculated, and a negative one means that the step gives out energy. Single points in PySCF, in a triple-zeta basis with diffuse functions (quadruple zeta for CCSD(T)), on ωB97X-D3(BJ) structures, with a shared spin–orbit shift and, unless the value is vertical, zero-point energy. A member may never have been made. Each ion has the lowest form that any start reached. Other isomers weren't searched for, and may lie lower. The check that follows covers only the members that are marked as within it. On 16 measured thresholds of dissociative ionisation (of halomethanes, three hydrides and three carbonyls), ωB97M-V is off by a mean of 0.25 eV (2.1%), which passes the limit of 3% that was set beforehand, as do its trends."], "members": [{"member": "e⁻ + AsH2(OSiMe3) → AsH2⁺ + OSiMe3 + 2 e⁻ (X = H)", "ωB97M-V": 12.71, "PBE0-D3(BJ)": 12.79, "r²SCAN-D4": 12.87, "B2GP-PLYP-D3(BJ)": 12.85, "CCSD(T)": 12.85}, {"member": "e⁻ + AsMe2(OSiMe3) → AsMe2⁺ + OSiMe3 + 2 e⁻ (X = Me)", "ωB97M-V": 11.5, "PBE0-D3(BJ)": 11.46, "r²SCAN-D4": 11.49, "B2GP-PLYP-D3(BJ)": 11.66, "CCSD(T)": 11.73}], "agreement": {"margin": 0.05, "all methods": {"on_each_member's_sign": {"agree": 2, "disagree": 0}, "on_each_pair's_order": {"agree": 1, "disagree": 0}}, "PBE0-D3(BJ) against ωB97M-V": {"on_each_member's_sign": {"agree": 2, "disagree": 0}, "on_each_pair's_order": {"agree": 1, "disagree": 0}, "mean_difference": 0.02, "mean_absolute_difference_as_percent_of_the_mean_size": 0.5, "mean_absolute_difference_in_changes_between_members_as_percent_of_their_mean_size": 9.9}, "r²SCAN-D4 against ωB97M-V": {"on_each_member's_sign": {"agree": 2, "disagree": 0}, "on_each_pair's_order": {"agree": 1, "disagree": 0}, "mean_difference": 0.075, "mean_absolute_difference_as_percent_of_the_mean_size": 0.7, "mean_absolute_difference_in_changes_between_members_as_percent_of_their_mean_size": 14.0}, "B2GP-PLYP-D3(BJ) against ωB97M-V": {"on_each_member's_sign": {"agree": 2, "disagree": 0}, "on_each_pair's_order": {"agree": 1, "disagree": 0}, "mean_difference": 0.15, "mean_absolute_difference_as_percent_of_the_mean_size": 1.2, "mean_absolute_difference_in_changes_between_members_as_percent_of_their_mean_size": 1.7}, "CCSD(T) against ωB97M-V": {"on_each_member's_sign": {"agree": 2, "disagree": 0}, "on_each_pair's_order": {"agree": 1, "disagree": 0}, "mean_difference": 0.185, "mean_absolute_difference_as_percent_of_the_mean_size": 1.5, "mean_absolute_difference_in_changes_between_members_as_percent_of_their_mean_size": 7.4}}}, {"quantity": "the threshold at 0 K of dissociative attachment, with the electron on what remains, in eV", "methods_and_checks": ["A threshold is the least energy that an electron has to bring for the parts at rest, with no barrier or resonance calculated, and a negative one means that the step gives out energy. Single points in PySCF, in a triple-zeta basis with diffuse functions (quadruple zeta for CCSD(T)), on ωB97X-D3(BJ) structures, with a shared spin–orbit shift and, unless the value is vertical, zero-point energy. A member may never have been made. Each ion has the lowest form that any start reached. Other isomers weren't searched for, and may lie lower. Thresholds of attachment aren't checked against measurements."], "members": [{"member": "e⁻ + AsH2(OSiMe3) → AsH2⁻ + OSiMe3 (X = H)", "ωB97M-V": 2.21, "PBE0-D3(BJ)": 2.13, "r²SCAN-D4": 2.04, "B2GP-PLYP-D3(BJ)": 2.37, "CCSD(T)": 2.28}, {"member": "e⁻ + AsMe2(OSiMe3) → AsMe2⁻ + OSiMe3 (X = Me)", "ωB97M-V": 3.09, "PBE0-D3(BJ)": 3.04, "r²SCAN-D4": 2.97, "B2GP-PLYP-D3(BJ)": 3.23, "CCSD(T)": 3.17}], "agreement": {"margin": 0.05, "all methods": {"on_each_member's_sign": {"agree": 2, "disagree": 0}, "on_each_pair's_order": {"agree": 1, "disagree": 0}}, "PBE0-D3(BJ) against ωB97M-V": {"on_each_member's_sign": {"agree": 2, "disagree": 0}, "on_each_pair's_order": {"agree": 1, "disagree": 0}, "mean_difference": -0.065, "mean_absolute_difference_as_percent_of_the_mean_size": 2.5, "mean_absolute_difference_in_changes_between_members_as_percent_of_their_mean_size": 3.4}, "r²SCAN-D4 against ωB97M-V": {"on_each_member's_sign": {"agree": 2, "disagree": 0}, "on_each_pair's_order": {"agree": 1, "disagree": 0}, "mean_difference": -0.145, "mean_absolute_difference_as_percent_of_the_mean_size": 5.5, "mean_absolute_difference_in_changes_between_members_as_percent_of_their_mean_size": 5.7}, "B2GP-PLYP-D3(BJ) against ωB97M-V": {"on_each_member's_sign": {"agree": 2, "disagree": 0}, "on_each_pair's_order": {"agree": 1, "disagree": 0}, "mean_difference": 0.15, "mean_absolute_difference_as_percent_of_the_mean_size": 5.7, "mean_absolute_difference_in_changes_between_members_as_percent_of_their_mean_size": 2.3}, "CCSD(T) against ωB97M-V": {"on_each_member's_sign": {"agree": 2, "disagree": 0}, "on_each_pair's_order": {"agree": 1, "disagree": 0}, "mean_difference": 0.075, "mean_absolute_difference_as_percent_of_the_mean_size": 2.8, "mean_absolute_difference_in_changes_between_members_as_percent_of_their_mean_size": 1.1}}}]}